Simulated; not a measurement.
{"formula": "PbZrO3", "space_group": "Cm", "property": "surface energy and band edges", "of": {"face": "(3 1 0)", "terminations": ["O, with O at 0.24 Å and Pb at 0.32 Å beneath it as cut", "O, with Zr at 0.25 Å beneath it as cut"]}, "method": {"name": "r²SCAN on a slab", "program": "dft"}, "notes": ["The slab's two sides differ, so its energy and stress are their means, and any pair of numbers is in the order of the terminations.", "The slab is bare and stoichiometric. A learned potential (PET-OMat) chose its cut.", "The values leave out spin–orbit coupling.", "The remaining notes are on the crystal's structure and ground state.", "The gap in r²SCAN is typically 20 to 30% too narrow, by our tests.", "With spin–orbit coupling a gap in r²SCAN is usually too narrow, so it needn't be nearer the real one than the gap without."], "caution": "Some of these results are doubtful; see the notes after them.", "values": {"mean_surface_energy_J_per_m2": null, "ionisation_energy_eV": null, "electron_affinity_eV": null}, "structure": {"cell": {"a": 8.392, "b": 8.266, "c": 4.203, "beta": 90.61}, "sites": [["Pb", "2a", 0, 0, 0], ["Pb", "2a", 0.4842, 0, 0.9489], ["Zr", "4b", 0.2134, 0.2504, 0.521], ["O", "2a", 0.1611, 0, 0.5524], ["O", "2a", 0.713, 0, 0.5792], ["O", "4b", 0.1873, 0.233, 0.0392], ["O", "4b", 0.4516, 0.2192, 0.5635]], "relaxed_in": "r²SCAN", "starting_structure": "a calculated one from the Alexandria database", "slab": {"atoms": 60, "thickness_A": 15.9, "surface_cell": {"a": 4.2, "b": 13.09, "gamma": 89.8}}}, "ground_state": {"method": "r²SCAN", "program": "dft", "energy_above_hull_meV_per_atom": 38, "magnetic_order": "none"}, "notes_on_the_results": {"notes": ["As cut, the slab has an electric field inside, from a polar cut or from charge that passes between its sides, and it wasn't relaxed. Another termination of this face needn't have one. Such a field tilts a slab's levels, and makes its energy depend on its thickness. So its figures are unreliable, and none is given as a value.", "The cut breaks 7.3 Zr–O (2.02 to 2.22 Å) and 3.6 Pb–O (2.48 to 2.49 Å) bonds per nm², besides 7.3 Pb–O (2.81 to 2.98 Å) contacts, for the two new faces together."], "on_the_method": {"known_error": "None applies, since it gives no value."}}, "run_times": {"this_property": ["The learned potential PET-OMat, first guess at the structure, which DFT may not use (10 atoms): 11 s on 4 vCPUs (AMD EPYC).", "The learned potential PET-OMat, screening and relaxations of candidate slabs, 5 runs (at most 128 atoms): from 95 s (1 face) to 9.0 min (12 faces) on 16 vCPUs, summing to 17 min.", "r²SCAN single point, 15 runs: from 23 s (60 atoms, 4 k-points, cell with vacuum) to 8.1 min (60 atoms, 80 k-points, cell with vacuum) on 16 vCPUs, summing to 28 min.", "r²SCAN single point, 5 runs: from 21 s (20 atoms, 54 k-points) to 41 s (10 atoms, 100 k-points) on 4 vCPUs (Intel Xeon), summing to 2.4 min.", "r²SCAN relaxation in a fixed cell, 2 runs (4 k-points, cell with vacuum): 43 s (100 atoms, 8 steps) and 51 s (60 atoms, 7 steps) on 16 vCPUs.", "r²SCAN single point with band energies (100 atoms, 9 k-points, bands at 20 k-points, cell with vacuum): 2.5 min on 16 vCPUs (Intel Xeon).", "r²SCAN single point with band energies, 2 runs (10 atoms, bands at 1 k-point): 9 s (45 k-points) and 10 s (54 k-points) on 4 vCPUs (Intel Xeon).", "HSE06 single point with band energies (10 atoms, 45 k-points, bands at 5 k-points): 16 s on 16 vCPUs (Intel Xeon).", "HSE06 single point (60 atoms, 4 k-points, cell with vacuum): 1.8 min on 16 vCPUs (Intel Xeon).", "Together these used 14 vCPU-hours.", "These runs were for 6 cuts of its faces together."]}}